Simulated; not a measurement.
{"property": "capture of carriers at a defect's level", "host": "monoclinic HfO₂", "formula": "HfO2", "space_group": "P2_1/c", "defect": "Sn on a site of Hf next to an interstitial F", "symbol": "Sn_Hf–F_i", "level": "(+1/0)", "series": ["Capture at the levels of Sn_Hf–F_i in monoclinic HfO₂", "Capture at the (+1/0) level of Sn_Hf in monoclinic HfO₂, alone and with a neighbouring defect", "Capture at the (+1/0) level of F_i in monoclinic HfO₂, alone and with a neighbouring defect"], "method": "Every value is calculated by DFT, and not measured, in our plane-wave PAW DFT code. Each is under its method's name: the screened hybrid HSE06; DD-r²SCAN, which is r²SCAN with a share of 1/ε∞ = 0.22 of unscreened exact exchange; the middle-range hybrid HISS; or plain r²SCAN, whose gap is too narrow. The cell has 144 sites, on r²SCAN's lattice, with one mean-value k-point and smooth cutoffs centred on 510 eV (HSE06 and HISS) and 570 eV (DD-r²SCAN and r²SCAN). Each charge's start came from a search of many sites, shapes and spins in r²SCAN and HSE06, on an earlier build. HSE06 relaxed those starts. To find two states that a downhill path joins, one charge's structure is then given the other charge and relaxed. Each method relaxed both states at those spins, and followed each along the line through the minima, with closed shells kept unpolarised. Lower electronic states were searched for at both minima's structures, and not at the other points. The points take a looser SCF tolerance than the default, which moved a test's energy by under 0.2 meV. Where the carrier leaves its orbital on the defect, the difference of the two curves is extended as a straight line. Levels have Kumagai and Oba's correction (Phys. Rev. B 89, 195205), and count from that method's own band edges. The ions beyond the cell are added, as a second vibration that a point charge displaces, to the relaxation energies, Huang–Rhys factors, light, barriers and cross-sections. Cross-sections follow Alkauskas, Yan and Van de Walle (Phys. Rev. B 90, 075202), on each method's anharmonic curves. All take HSE06's electron–phonon coupling with the bands within 26 meV of the edge, uncorrected for the cell's charge, and a point charge's Sommerfeld factor at HSE06's harmonic mean mass. That analysis is by our own code. There is no spin–orbit coupling, dispersion term, vibrational entropy or narrowing of the gap by vibrations.", "lab_check": {"result": "This kind missed most of the marks that were set before it was compared with measurements. Only its levels passed. The figures are HSE06's, mostly for Si, Ge and GaN, and no gate oxide or silicon nitride was checked.", "levels": "Passed in HSE06 and DD-r²SCAN, and missed in the other two. 55 of 57 were found, and missed by 0.13 eV on average (10% of the gap), and by up to 0.67. DD-r²SCAN's missed by 0.13, HISS's by 0.18 and r²SCAN's by 0.28. Differences within a host missed by 0.14 eV, which is 90% of their mean size, though those over 0.2 eV had the right sign in 93% of pairs. The only three in oxides (Ga₂O₃ and ZnO) were all about 0.4 eV too shallow (34 to 71% of their depth). HSE06's gaps of GaN and AlN are 8% too narrow, and the other hybrids' 5 to 16% too wide. Oxides' gaps may be further off.", "relaxation_energies": "Missed. 20 were too large by 0.17 eV on average (53% of the measured mean), as an offset and not a factor, and the other hybrids' were larger still. In GaN about 0.07 eV of that comes from how the measured ones are defined. Changes within a host were good to 28%, and those over 0.1 eV had the right sign in 96% of pairs. Ten phonon energies were 37% too low, largely as they leave out the ions beyond the cell.", "light": "Missed. All 16 energies were too low, by 0.45 eV on average (17%; DD-r²SCAN's missed by 12% and HISS's by 11%) and by up to 1.3 in ZnO, though changes over 0.2 eV within a host all had the right sign. Ten widths in GaN were within 11% on average, but their order was unreliable.", "cross_sections": "Missed badly. 30 of 44 got a value. The 16 that release under three times their relaxation energy were off by a median factor of 10, and by up to 10⁵. The other 14 were off by a median factor of about 6,000, and by up to 10¹⁰ or more, nearly all too low, as were all 7 at attractive centres.", "barriers": "Missed. The cross-sections' own had a value for only 11, which missed by 0.02 eV on average, or as much as their size. Of the 16 classical barriers on the curves, 8 were under 0.1 eV, and the rest were 0.12 to 2.3 eV. So a high barrier or a small cross-section here doesn't show that the real capture is slow."}, "known_error": "A random sample, of 69 levels of 25 defects, was repeated in HSE06 in a cell about twice as large, at one k-point. In gaps over 2 eV the levels moved by 0.3% of the gap on average, the relaxation energies by 1.5% of their mean and the barriers by 5% of theirs. In narrower gaps those were 1.3%, 7% and 27%, the last mostly in a few cases. Cross-sections typically moved under twofold, but at worst by over 10⁵ (in Ge). By the later, fuller set of those repeats, about one in nine distances between the minima, and one in seven Huang–Rhys factors, moved by 10% or more. Searching 26 crossings in all coordinates changed their barriers by about 20% of their mean, and lowered 5 by over 0.1 eV. In a small cell, VASP's HSE06 repeated 172 sums of the two relaxation energies to 0.3% of their mean in the wider gaps, and to 0.5% in the narrower. In one more it ended in another electronic state, and was 55% higher. A barrier that rests on an extended curve is rough. Searching 61 defects again, with three times the random moves, found a lower state at 7 of their 183 stable charges (4%).", "definitions": "Q is the mass-weighted distance along the straight line from the higher charge's minimum (x = 0) to the lower's (x = 1). A charge's relaxation energy is its energy at the other's structure above its own minimum. Its phonon energy is from the cell's curvature along Q about that minimum, and its Huang–Rhys factor counts the phonons in its relaxation. A barrier on the curves is the least classical energy at which the two states meet, with the carrier at its band's edge. Tunnelling or a crossing off the line can make a real activation energy far lower, and a repulsive centre's field adds to it. Marcus's is (released − λ)²/4λ, for the mean relaxation energy λ, where the two are within twofold. A capture is inverted if it releases more than the final charge's relaxation energy. Light's energies are vertical ones, between the level and that band's edge. They're given where they lie in the gap and both charges keep the carrier on the defect, and don't show that it glows. A width is at half height, for a Gaussian. It takes one vibration along the line for all those in the cell, and so is narrower than they would give wherever soft and stiff ones both take part. A cross-section is for direct capture by many phonons alone, into one final structure, and is the coefficient over √(3kT/m), with the density-of-states mass. It leaves out capture through excited or hydrogen-like states, other vibrations, Auger capture and light, so a real one can be far larger. The carrier is taken to be in its band, though many oxides trap holes by themselves. A host's atom between the sites, with an empty site beside it, has sometimes just swung aside by about 1 Å, with its bonds whole. A small v is a vacancy.", "notes_with_values_in_HSE06_unless_they_name_another_method": ["In this host HSE06 traps a hole with no defect, about 0.11 eV from its band's edge. So a defect binds one only by as much as its level is deeper than that.", "Some of these results are doubtful; see the notes after them."], "band_gap_eV": {"HSE06": 5.72, "DD-r²SCAN": 6.58, "HISS": 6.58, "r²SCAN": 4.59}, "level_above_valence_band_eV": {"HSE06": 0.62, "DD-r²SCAN": 1.1, "HISS": 1.12, "r²SCAN": -0.01}, "distance_between_the_minima_u½Å": {"HSE06": 3.58, "DD-r²SCAN": 3.67, "HISS": 3.75, "r²SCAN": 3.15}, "longest_move_of_an_atom_Å": {"HSE06": 0.37, "DD-r²SCAN": 0.38, "HISS": 0.4, "r²SCAN": 0.31}, "part_of_each_relaxation_energy_from_ions_beyond_the_cell_eV": 0.28, "states": [{"charge": 1, "net_spin_μB": 2, "structure_in_HSE06": "One Sn lies on a 7-fold site of Hf, with 7 O at 2.04 to 2.23 Å. One F lies between the sites, with 6 O at 2.11 to 2.67 Å and 3 Hf at 2.25 to 2.53 Å. Those two atoms are 3.46 Å apart.", "relaxation_is_a_rough_one_from_an_extended_curve_in": "HSE06, DD-r²SCAN, HISS and r²SCAN", "relaxation_energy_eV": {"HSE06": 1.35, "DD-r²SCAN": 1.37, "HISS": 1.56, "r²SCAN": 0.94}, "phonon_energy_meV": {"HSE06": 27, "DD-r²SCAN": 28, "HISS": 28, "r²SCAN": 23}, "Huang_Rhys_factor": {"HSE06": 43.0, "DD-r²SCAN": 43.0, "HISS": 48.0, "r²SCAN": 32.0}}, {"charge": 0, "net_spin_μB": 1, "structure_in_HSE06": "One Sn lies on a 7-fold site of Hf, with 7 O at 2.03 to 2.23 Å. One F lies between the sites, with 5 O at 2.07 to 2.55 Å and 3 Hf at 2.24 to 2.44 Å. Those two atoms are 3.14 Å apart.", "relaxation_energy_eV": {"HSE06": 1.54, "DD-r²SCAN": 1.64, "HISS": 1.74, "r²SCAN": 1.16}, "phonon_energy_meV": {"HSE06": 29, "DD-r²SCAN": 30, "HISS": 30, "r²SCAN": 29}, "Huang_Rhys_factor": {"HSE06": 46.0, "DD-r²SCAN": 49.0, "HISS": 52.0, "r²SCAN": 34.0}}], "electron_capture": {"reaction": "Sn_Hf–F_i(+1) + e⁻ → Sn_Hf–F_i(0)", "centre": "attractive", "energy_released_eV": {"HSE06": 5.1, "DD-r²SCAN": 5.48, "HISS": 5.45, "r²SCAN": 4.6}, "barrier_rests_on_an_extended_curve_in": "HSE06, DD-r²SCAN, HISS and r²SCAN", "barrier_on_the_curves_eV": {"HSE06": "over 2.5", "r²SCAN": "over 2.5"}, "Marcus's_barrier_eV": {"HSE06": 2.31, "DD-r²SCAN": "over 2.5", "HISS": 2.2, "r²SCAN": "over 2.5"}, "emitted_light_eV": {"HSE06": 3.56, "DD-r²SCAN": 3.84, "HISS": 3.72, "r²SCAN": 3.43}, "its_width_at_0_K_eV": {"HSE06": 0.54, "DD-r²SCAN": 0.58, "HISS": 0.6, "r²SCAN": 0.47}, "doubts_on_the_cross_section": "In HSE06 the capture releases over three times its relaxation energy, where one vibration gives far too little, and other routes usually take over. The coupling along the line is very weak, as it is where symmetry forbids it, so other vibrations, or a band just past the edge, may carry the capture. An attractive centre often captures much faster through its hydrogen-like states.", "direct_multiphonon_cross_section_at_300_K_cm²": {"HSE06": "under 1e-24", "DD-r²SCAN": "under 1e-24", "HISS": "under 1e-24", "r²SCAN": "under 1e-24"}, "in_HSE06": {"coupling_eV_per_u½Å": 0.0009, "coupling_taken_at": "Sn_Hf–F_i(+1)", "Sommerfeld_factor_at_300_K": 10.0}}, "hole_capture": {"reaction": "Sn_Hf–F_i(0) + h⁺ → Sn_Hf–F_i(+1)", "centre": "neutral", "energy_released_eV": {"HSE06": 0.62, "DD-r²SCAN": 1.1, "HISS": 1.12, "r²SCAN": -0.01}, "barrier_rests_on_an_extended_curve_in": "HSE06, DD-r²SCAN, HISS and r²SCAN", "barrier_on_the_curves_eV": {"DD-r²SCAN": 0.02, "HISS": 0.03}, "Marcus's_barrier_eV": {"HSE06": 0.12, "DD-r²SCAN": 0.03, "HISS": 0.04, "r²SCAN": 0.27}, "absorbed_light_that_frees_the_carrier_eV": {"HSE06": 2.16, "DD-r²SCAN": 2.74, "HISS": 2.86, "r²SCAN": 1.15}, "doubts_on_the_cross_section": "A value over 1.4e-14 cm² passes what s-wave scattering allows at 300 K, so it only shows that the capture is very fast.", "direct_multiphonon_cross_section_at_300_K_cm²": {"HSE06": 1.1e-15, "DD-r²SCAN": 3.5e-14, "HISS": 1.7e-14, "r²SCAN": 2.1e-18}, "its_range_among_the_hybrids_in_decades": 1.5, "in_HSE06": {"coupling_eV_per_u½Å": 0.037, "coupling_taken_at": "Sn_Hf–F_i(+1)", "Sommerfeld_factor_at_300_K": 1.0, "coefficient_at_300_K_cm³_per_s": 7e-09, "cross_section_cm²": {"150 K": 3e-16, "450 K": 2e-15}, "its_activation_energy_near_300_K_eV": 0.05}}, "agreement_between_methods": {"the_level_lies": {"in the gap's lower half": "HSE06, DD-r²SCAN and HISS", "outside the gap": "r²SCAN"}, "the_lower_barrier_on_the_curves_is": {"the hole's": "HSE06, DD-r²SCAN, HISS and r²SCAN"}, "the_electron's_capture_is": {"inverted": "HSE06, DD-r²SCAN, HISS and r²SCAN"}, "the_hole's_capture_is": {"not inverted": "HSE06, DD-r²SCAN, HISS and r²SCAN"}, "range_of_λ_among_the_hybrids_as_percent_of_its_mean": 13}, "atoms_in_HSE06": {"orbital_that_takes_the_carrier": "By Löwdin's projections at x = 0.5 and one k-point, which can make like atoms differ, it has 61% on O4 (mostly p), 13% on O12 (mostly p) and 8% on F1 (mostly p), and 5% on the half of the atoms that is furthest from the defect.", "bonds_and_near_distances_that_change_most_Å_from_+1_to_0": ["F1–O4 2.11 → 2.36", "Hf2–O4 2.207 → 2.060", "O11–Hf2 2.171 → 2.296", "O4–Hf1 2.288 → 2.174", "Hf4–O4 2.141 → 2.029", "F1–Hf3 2.532 → 2.436", "Hf2–F1 2.271 → 2.357"], "columns": "atom | place at x = 0, in Å from the defect's middle | move to x = 1, in Å | moments at x = 0 and 1, in μB | Bader charges likewise", "nearest_atoms": ["Sn1 | -0.20 -0.18 -1.71 | 0.01 0.02 -0.01 | 0.00 0.00 | 2.63 2.63", "F1 | 0.20 0.18 1.71 | -0.12 -0.19 -0.30 | 0.18 0.10 | -0.72 -0.77", "O1 | 1.52 -1.21 -1.34 | -0.01 0.01 0.01 | 0.00 0.00 | -1.34 -1.34", "O2 | -0.84 -1.57 -3.08 | 0.01 0.01 0.00 | 0.00 0.00 | -1.38 -1.38", "O3 | 1.04 1.32 -2.40 | 0.01 0.00 -0.05 | 0.21 0.15 | -1.23 -1.27", "O4 | 0.01 1.72 3.13 | 0.01 -0.06 -0.06 | 0.73 0.00 | -0.86 -1.35", "O5 | -1.67 0.97 -0.66 | 0.01 -0.01 -0.01 | 0.00 0.00 | -1.39 -1.38", "O6 | 0.84 0.96 -0.20 | 0.03 0.04 -0.02 | 0.66 0.69 | -0.90 -0.87", "O7 | -1.21 -1.63 -0.46 | 0.00 -0.02 -0.01 | 0.00 0.00 | -1.39 -1.39", "O8 | -1.30 0.93 -3.30 | 0.00 0.00 -0.01 | 0.00 0.00 | -1.39 -1.40", "Hf1 | -0.63 2.13 0.97 | 0.03 -0.05 0.06 | 0.01 0.01 | 2.79 2.79", "Hf2 | -1.05 -0.17 3.57 | 0.07 0.08 -0.06 | 0.01 0.00 | 2.79 2.79", "O9 | -2.18 0.96 1.94 | -0.04 0.00 -0.01 | 0.00 0.00 | -1.40 -1.40", "O10 | 1.17 -2.10 1.20 | 0.06 -0.09 -0.02 | 0.01 0.00 | -1.34 -1.35", "Hf3 | 2.31 -0.54 0.51 | -0.03 -0.01 0.01 | 0.01 0.01 | 2.79 2.79", "Hf4 | 1.98 2.55 3.16 | -0.14 -0.03 0.02 | 0.00 0.00 | 2.76 2.76", "O11 | -2.11 -1.65 4.76 | 0.00 -0.01 0.00 | 0.00 0.00 | -1.40 -1.41", "O12 | 0.69 3.97 3.86 | 0.05 0.13 -0.01 | 0.10 0.00 | -1.31 -1.35"]}, "curves_in_HSE06": {"columns": "x | Q in u½Å | the cell's energy in eV above its own minimum, of Sn_Hf–F_i(+1) | of Sn_Hf–F_i(0). Brackets mark a point that the curve leaves out, as one charge's electrons are changing their state there or before it, and a dash one that wasn't obtained.", "points": ["-1.43 | -5.10 | 2.605 | –", "-1.06 | -3.80 | 1.409 | –", "-0.71 | -2.53 | 0.611 | –", "-0.36 | -1.29 | 0.154 | (1.722)", "0.00 | 0.00 | 0.000 | 1.258", "0.25 | 0.90 | 0.068 | 0.729", "0.50 | 1.79 | 0.259 | 0.327", "0.75 | 2.69 | (0.526) | 0.082", "1.00 | 3.58 | (0.656) | 0.000", "1.33 | 4.75 | (0.794) | 0.143", "1.67 | 5.97 | (1.233) | 0.606", "2.01 | 7.19 | (2.008) | 1.409", "2.36 | 8.44 | (3.183) | 2.614"]}, "host_crystal": {"primitive_cell_Å": ["5.1136 0.0000 -0.0068", "0.0000 5.1816 0.0000", "-0.8647 0.0000 5.2237"], "supercell_matrix": [[-1, 2, -1], [1, 2, 1], [2, -1, -1]], "nearest_image_Å": 12.4, "means_over_directions_in_r²SCAN": {"optical_permittivity": 4.55, "static_permittivity": 17.6, "mean_longitudinal_optical_phonon_meV": 83}, "masses_of_one_band_and_valley_in_HSE06": {"electron": {"density_of_states": 1.6, "harmonic_mean": 1.3}, "hole": {"density_of_states": 3.1, "harmonic_mean": 2.7}}}, "notes_on_the_results": {"notes_with_values_in_HSE06_unless_they_name_another_method": ["The search for starts, in HSE06 or r²SCAN, met a state well under its own lowest Sn_Hf–F_i(+1), at this charge or another, in which the host had rearranged further or another defect had formed. That state wasn't taken as a start.", "In the search for starts this pair at 0 lay above its separated parts at every Fermi level, so there it isn't bound, and would last only while they can't move.", "In r²SCAN the level lies outside the gap, so one of the two charges would give up its carrier to a band."]}, "run_times": ["HSE06 relaxation and search for lower electronic states in our DFT code, 3 runs (145 atoms): 40 to 47 s each on one H100.", "HSE06 in our DFT code: both charges' relaxations, the points of both curves, and the searches for lower electronic states (145 atoms): 338 s on one H100.", "HSE06 relaxation of the perfect supercell, and band edges in the primitive cell, in our DFT code (144 atoms): 19 s on one H200.", "HSE06 electron–phonon couplings with the band edges in our DFT code (145 atoms): 118 s on one H100.", "DD-r²SCAN in our DFT code: both charges' relaxations, the points of both curves, and the searches for lower electronic states (145 atoms): 445 s on one H100.", "DD-r²SCAN relaxation of the perfect supercell, and band edges in the primitive cell, in our DFT code (144 atoms): 26 s on one H200.", "HISS in our DFT code: both charges' relaxations, the points of both curves, and the searches for lower electronic states (145 atoms): 406 s on one H100.", "HISS relaxation of the perfect supercell, and band edges in the primitive cell, in our DFT code (144 atoms): 49 s on one H200.", "r²SCAN in our DFT code: both charges' relaxations, the points of both curves, and the searches for lower electronic states (145 atoms): 2,019 s on 32 vCPUs (Intel Xeon 6975P-C).", "r²SCAN relaxation of the perfect supercell, and band edges in the primitive cell, in our DFT code (144 atoms): 21 s on 32 vCPUs (AMD EPYC)."]}